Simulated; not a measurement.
{"formula": "Mn3Ge", "space_group": "Pm-3m", "property": "vacancy", "of": {"defect": "Mn vacancy", "charge": 0}, "method": {"name": "r²SCAN supercell, relaxed in a fixed cell", "program": "dft", "known_error": "In 25 pure metals the vacancy's energy was 0.3 eV from the measured one on average and up to 1.1 eV off; no alloy or metallic compound was checked, and of magnetic compounds only two oxides, whose O vacancies were 0.3 and 0.9 eV too high."}, "notes": ["It is in an antiferromagnetic supercell of 64 atoms that repeats every 10.7 Å.", "In the compound the chemical potential of Mn is at most its element's, and wherever it is lower, the vacancy costs less by as much.", "The remaining notes are on the crystal's structure and ground state.", "A real form can lie above another if it is made at high pressure or temperature. DFT can also misrank two forms, as r²SCAN puts rutile above anatase, and hcp Co above bcc.", "A non-collinear magnetic order, of which none was calculated, may be lower.", "r²SCAN can give a metal moments that are too large, or that the real one lacks, and can choose the wrong order.", "r²SCAN's large moments on Mn made several metals' volumes over 5% too large in our tests."], "caution": "The crystal's structure or ground state is in some doubt; see the notes after the results.", "structure": {"cell": {"a": 3.809}, "sites": [["Mn", "3c", 0, 0.5, 0.5], ["Ge", "1a", 0, 0, 0]], "relaxed_in": "r²SCAN", "starting_structure": "a calculated one from the Materials Project"}, "values": {"formation_energy_with_its_atom_put_in_its_element_eV": 1.07, "the_same_with_no_atom_moved_eV": 1.16, "element_as": "antiferromagnetic δ-Mn (space group Im-3m, lower in r²SCAN than its usual form)", "change_of_net_moment_muB": 2.4}, "ground_state": {"method": "r²SCAN", "program": "dft", "energy_above_hull_meV_per_atom": 21, "magnetic_order": "antiferromagnetic"}, "notes_on_the_results": {"notes": ["A magnetic order or a slight distortion makes its Mn atoms unlike, and this is the cheapest that was calculated.", "Relaxing moves the nearest atoms: 4 Ge by 0.02 Å outwards on average; 8 Mn by 0.05 Å inwards on average.", "A learned potential (PET-OMat) gave DFT its first guesses, and found no other low minimum by pushing the atoms around this vacancy. Also relaxed: another Mn, 0.33 eV higher (its largest move is Mn's 0.09 Å). That comparison is only on the relaxation's coarser k-points.", "The remaining notes are on the crystal's structure and ground state.", "Another structure of this formula, one from our own calculations in space group I4/mmm, lies 15 meV per atom below the crystal.", "In its magnetic order, a distortion strains the crystal by up to 1.4% and shifts atoms by up to 0.07 Å, which is averaged out in the structure that is given."]}, "run_times": {"this_property": ["The learned potential PET-OMat, relaxations of a supercell with a vacancy (63 atoms, 2 defect positions): 38 s on 16 vCPUs (Intel Xeon).", "r²SCAN relaxation in a fixed cell, 3 runs (16 k-points, spin-polarised): from 72 s (63 atoms, 5 steps) to 2.4 min (63 atoms, 6 steps) on 16 vCPUs (AMD EPYC), summing to 4.9 min.", "r²SCAN single point, 4 runs (spin-polarised): from 18 s (8 atoms, 1,536 k-points) to 7.8 min (63 atoms, 192 k-points) on 16 vCPUs (AMD EPYC), summing to 10 min.", "r²SCAN single point (8 atoms, 128 k-points, spin-polarised): 8 s on 4 vCPUs (AMD EPYC).", "Together these used 4.2 vCPU-hours.", "Its runs, timed or not, include those on the perfect crystal, but not any shared ones behind its element's energy."]}}